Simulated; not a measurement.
{"formula": "MnTa2F12", "space_group": "P-1", "property": "effective masses", "method": {"name": "r²SCAN+U+rVV10 without spin–orbit coupling or phonons, as the bare bands' conductivity masses, averaged over each edge's carriers at 300 K", "program": "The DFT code and BoltzTraP2 26.3.1"}, "notes": ["A carrier's mass is the harmonic mean over directions.", "The distance to the next band is the least at one k-point, among the states within 0.1 eV of the edge.", "A density-of-states mass is that of one band with both spins which would hold as many carriers.", "Spin–orbit coupling on its heavy atoms can change the masses markedly.", "The moments are held in their order, which a real crystal may have lost at 300 K. Another order, even of nearly the same energy, can halve or double a heavy mass.", "Values are capped at 50 mₑ. A heavier mass is only rough, and the interpolation's noise can make it far too light.", "These masses can depend strongly on the U, and with the same U two codes differed by a quarter in one of our tests. Real carriers in such a crystal may hop as small polarons, which are left out.", "Coordinates of k are in the reciprocal axes of the conventional cell.", "The remaining notes are on the crystal's structure and ground state.", "In our tests on five chlorides and bromides, the gap in r²SCAN with a U was up to 1.5 eV too narrow. We have tested no fluoride, whose gap may be several eV too narrow.", "With spin–orbit coupling a gap in r²SCAN+U+rVV10 is usually too narrow, so it needn't be nearer the real one than the gap without.", "r²SCAN+U+rVV10 can choose the wrong magnetic order, or give one to a crystal that really has none."], "caution": "Some of these results are doubtful; see the notes after them.", "structure": {"cell": {"a": 4.993, "b": 5.465, "c": 8.732, "alpha": 74.54, "beta": 90.04, "gamma": 63.54}, "sites": [["Mn", "1a", 0, 0, 0], ["Ta", "2i", 0.2586, 0.5183, 0.7255], ["F", "2i", 0.0293, 0.2617, 0.4534], ["F", "2i", 0.0031, 0.7339, 0.8635], ["F", "2i", 0.0648, 0.2718, 0.7965], ["F", "2i", 0.466, 0.7351, 0.0704], ["F", "2i", 0.4478, 0.7472, 0.7086], ["F", "2i", 0.4662, 0.7323, 0.3723]], "relaxed_in": "r²SCAN+U+rVV10 (U = 1.7 eV on Mn)", "starting_structure": "a guess, made by putting other elements into another crystal's structure, and relaxing or resizing it with learned potentials"}, "values": {"electron_mass_mₑ": 16, "electron_masses_by_direction_mₑ": {"at 10° from [1−1−1]": 8.9, "at 19° from b": 22, "at 26° from the normal to the bc plane": 34}, "electron_mass_within_layers_mₑ": 19, "electron_density_of_states_mass_mₑ": 9.9, "effective_density_of_conduction_states_at_300_K_per_cm3": 7.8e+20, "conduction_bottom_at": "zone-boundary point k = (0.5, 0, 0)", "distance_to_the_next_conduction_band_of_its_spin_eV": 0.01, "distance_to_the_conduction_bottom_of_the_other_spin_eV": 0.04, "hole_mass_mₑ": "over 50", "hole_masses_by_direction_mₑ": {"at 4° from a": "over 50", "at 18° from the normal to the ac plane": "over 50", "normal to the ab plane": "over 50"}, "hole_mass_within_layers_mₑ": "over 50", "hole_density_of_states_mass_mₑ": 20, "effective_density_of_valence_states_at_300_K_per_cm3": 2.2e+21, "valence_top_at": "zone-boundary point k = (0.5, 0.5, 0)", "distance_to_the_next_valence_band_of_its_spin_eV": 0.09, "distance_to_the_valence_top_of_the_other_spin_eV": 2.81}, "ground_state": {"method": "r²SCAN+U+rVV10", "program": "dft", "energy_above_hull_meV_per_atom": 0, "magnetic_order": "ferromagnetic", "kind_of_order_is_decided_in_this_method": false}, "notes_on_the_results": {"notes": ["Holes, whose edge lies at the zone-boundary point k = (0.5, 0.5, 0): 56 mₑ at 4° from a, 270 at 18° from the normal to the ac plane and 960 normal to the ab plane, with a harmonic mean of 130. Within the layers the mass runs from 56 mₑ at 4° from a to 270 at 18° from the normal to the ac plane, with a harmonic mean of 93. Their density-of-states mass, that of one band with both spins which would hold as many carriers as all their valleys do, is 20.0 mₑ. At the edge's own wavevector, the next band of its spin lies 0.11 eV lower. Among the states within 0.1 eV of the edge, that vertical distance falls to about 0.09 eV. The other spin's edge lies about 2.81 eV lower.", "The remaining notes are on the crystal's structure and ground state.", "The magnetic order is undecided, since the lowest states are too close to rank with confidence."], "on_the_method": {"known_error": "We have no test on magnets or on bands as narrow as its electrons' and holes', whose masses depend strongly on the functional and the U, and whose real carriers often hop as small polarons."}}, "run_times": {"this_property": ["r²SCAN+U+rVV10 single point with band energies, 4 runs (15 atoms, 240 k-points, spin-polarised): from 20 s (bands at 146 k-points) to 51 s (bands at 320 k-points) on 16 vCPUs (AMD EPYC), summing to 2.4 min.", "BoltzTraP2, band interpolation and Boltzmann transport (15 atoms, 14 bands, 404 irreducible k-points): 5 s on 4 vCPUs (AMD EPYC).", "Together these used 39 vCPU-minutes."]}}